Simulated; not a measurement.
{"formula": "Ba4Cu3ScO9", "space_group": "Pm-3n", "property": "band gap", "method": {"name": "HSE06, without phonons or spin–orbit coupling", "program": "dft", "known_error": "In our tests HSE06 closed several narrow gaps, of up to 0.3 eV, and an optical one of 0.75 eV. A zero can also be false where the real crystal has a lower symmetry."}, "notes": ["The calculation keeps the crystal's symmetry, so it could miss a gap that needs orbitals or charges to order, or atoms to pair."], "caution": "The crystal's structure or ground state is in some doubt; see the notes after the results.", "structure": {"cell": {"a": 7.938}, "sites": [["Ba", "8e", 0.25, 0.25, 0.25], ["Cu", "6b", 0, 0.5, 0.5], ["Sc", "2a", 0, 0, 0], ["O", "6c", 0.25, 0, 0.5], ["O", "12f", 0.2665, 0, 0]], "relaxed_in": "r²SCAN", "starting_structure": "a guess, made by putting other elements into another crystal's structure, and relaxing or resizing it with learned potentials"}, "values": {"band_gap_eV": 0.0}, "ground_state": {"method": "r²SCAN", "program": "dft", "energy_above_hull_meV_per_atom": 0, "band_gap_eV": 0.0, "magnetic_order": "none"}, "notes_on_the_results": {"notes": ["The remaining notes are on the crystal's structure and ground state.", "By the formula's charges, there are holes on its Cu or its anions, which r²SCAN may spread too far. So the real crystal may have moments or a gap, as most other salts with such holes do in our calculations."]}, "run_times": {"this_property": ["HSE06 single point with band energies (34 atoms, 32 k-points, bands at 2 k-points): 42 s on 32 vCPUs (AMD EPYC).", "HSE06 single point (34 atoms, 32 k-points): 30 s on 16 vCPUs (AMD EPYC).", "Together these used 30 vCPU-minutes."]}}